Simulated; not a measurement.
{"formula": "MgMoO4·H2O", "space_group": "P-1", "property": "point defect", "of": {"defect": "O vacancy", "site": ["O", "2i", 0.4085, 0.0295, 0.2173]}, "method": {"name": "r²SCAN supercell at one k-point, searched from several starting structures in PBEsol, corrected for its size, and set against HSE06's band edges", "program": "VASP 6.6.1, with our DFT code for the band edges and the permittivity, and pydefect 0.10.1 for the correction", "known_error": "Seven anion vacancies' levels were 0.6 eV from measured ones on average; formation energies were 0.5 eV off for Schottky and Frenkel pairs, nearly all in halides, and a like calculation of neutral oxygen vacancies was 0.8 eV off."}, "notes": ["Only the nearest neighbours are listed, so longer bonds may be left out. In such a compound of Mo, HSE06's gap may be too wide as well as too narrow, and the levels' depths err with it. The edges' error also passes into the formation energies of charged states, and of those with a shallow or localised carrier.", "The remaining notes are on the crystal's structure and ground state.", "In a wide-gap oxide of Ti, V, Nb, Ta, Mo or W, the gap in r²SCAN is typically 0 to 15% below the measured edge of absorption, by our tests."], "caution": "Some of these results are doubtful; see the notes after them.", "values": {"host_band_gap_eV": 5.69, "stable_charges": [2, 0], "further_charges_may_be_stable": true, "transition_levels": [{"charges": "+2/0", "above_valence_band_eV": 2.92, "below_conduction_band_eV": 2.77}], "formation_energy_with_fermi_level_at_valence_band_top_eV": {"+2": -4.27, "+1": -0.52, "0": 1.58}, "formation_energy_with_fermi_level_in_mid_gap_eV": 1.42, "growth_for_these_energies": {"favours_the_defect": "most", "chemical_potentials_from_elements_at_0_K_eV": {"O": -1.81}, "in_equilibrium_with": ["H₂ gas at 1000 K and 1 bar", "solid MgMoO₄ from the Materials Project"]}, "opposite_growth": {"chemical_potentials_from_elements_at_0_K_eV": {"O": -1.1}, "in_equilibrium_with": ["O₂ gas at 1000 K and 1 bar"], "adds_to_formation_energy_eV": 0.71}}, "structure": {"cell": {"a": 5.656, "b": 5.832, "c": 6.889, "alpha": 100.8, "beta": 95.12, "gamma": 106.34}, "sites": [["Mg", "2i", 0.1405, 0.2092, 0.1937], ["Mo", "2i", 0.2449, 0.3787, 0.7489], ["O", "2i", 0.1202, 0.1386, 0.8758], ["O", "2i", 0.1428, 0.2687, 0.4944], ["O", "2i", 0.1425, 0.6342, 0.8303], ["O", "2i", 0.4085, 0.0295, 0.2173], ["O", "2i", 0.4243, 0.5292, 0.2066], ["H", "2i", 0.3691, 0.8525, 0.1895], ["H", "2i", 0.424, 0.9057, 0.8126]], "relaxed_in": "r²SCAN", "starting_structure": "a measured one from the Crystallography Open Database"}, "ground_state": {"method": "r²SCAN", "program": "our DFT code", "energy_above_hull_meV_per_atom": 0, "magnetic_order": "none"}, "notes_on_the_results": {"notes": ["Charges from +2 to 0 were calculated, in a supercell of 90 atoms whose images lie 9.8 Å apart. There, at one mean-value k-point, away from Γ, VASP relaxed ten defect structures with PBEsol, and then, with r²SCAN, the best at each charge that the defect held. A relaxation stops, often at its first step in the second functional, once it is predicted to gain under 4 meV more in the first or 8 meV in the second, and that gain is counted. One that runs out of steps may have up to 50 meV left. The size correction (after Kumagai and Oba) uses a static permittivity of 5.4 to 7.4 by axis. Of two sites it is on the one that is lowest at a charge of +2, by 0.59 eV in PBEsol. Its other charges were started only there, and on another site its levels may differ. Of the five sites that O has, only three were calculated.", "Aligned by the mean electrostatic potential, HSE06's valence-band top lies 0.74 eV below r²SCAN's, and its conduction-band bottom 0.38 eV above r²SCAN's, whose gap is 4.57 eV with the supercell's settings. Unless it is said below, a deep level stays put while those edges move, so its depth changes by that edge's shift.", "The level (+2/0) takes more than one electron at once (negative U), and there the charge +1 lies 0.83 eV higher.", "At a charge of +2, one H atom nearby moves 1.5 Å away from the site, and then has 1 O at 1.02 Å, while one other H atom moves 1.2 Å away from the site. At a charge of 0, its 2 nearest H (at first 0.97 Å away) move about 0.55 Å inwards.", "It didn't settle on every site, so a lower one may have been missed. No run was made at a negative charge, since the search stops where PBEsol shows no level of the defect's own for more electrons, so such a state isn't ruled out.", "H₂ and O₂ are taken as no richer than at 1000 K and 1 bar, and all else is at 0 K. With the Fermi level less than 2.13 eV above the valence-band top its energy is below zero, so it would form until it had pushed the Fermi level back."]}, "run_times": {"this_property": ["Our DFT code, r²SCAN single point (18 atoms, 48 k-points): 9 s on 4 vCPUs (AMD EPYC).", "Our DFT code, HSE06 single point with band energies (18 atoms, 30 k-points, bands at 4 k-points): 66 s on 16 vCPUs (AMD EPYC).", "Our DFT code, r²SCAN single point with band energies (18 atoms, 100 k-points, bands at 4 k-points): 9 s on 16 vCPUs (AMD EPYC).", "Our DFT code, r²SCAN DFPT Γ-point phonons, permittivity and Born charges with their ground state (18 atoms, 48 k-points, further k-points of its own for the field's response): 34 s on 16 vCPUs (AMD EPYC).", "pydefect, finite-size charge corrections, 7 runs: 2 to 3 s each on 4 vCPUs (AMD EPYC), summing to 18 s.", "Its runs, timed or not, include those on the perfect crystal, and any on an element, but not those behind its hull of competing phases."]}}